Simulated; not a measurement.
{"formula": "Zn2Ga2O5", "space_group": "R3m", "property": "orbital make-up of the electronic states", "method": {"name": "r²SCAN, with Löwdin's projections of the states", "program": "our DFT code", "known_error": "In our tests on 61 crystals, our DFT code and VASP agreed within 0.05 eV on a centre and 1 point on a share nine times in ten, but another choice of orbitals often changes a share by 10 to 60% of itself, and typically moves a centre by 0.1 eV, or by 0.3 for an early metal's d and 0.7 for a metal's p."}, "notes": ["Our DFT code projects the states on free atoms' orbitals, made orthogonal by Löwdin's method, and our own script averages over energy, so counts and shares are approximate.", "A shell's centre is the mean energy of the middle 80% of its filled states, over all its element's atoms, and its marks are the means around their 10% and 90% points. Its count includes its share of the bonds, so a formally empty shell has one too.", "What a shell has below the lowest energy that is counted, as in the 2s bands of N, O and F, is left out, so its count can be short.", "In our tests against measurement (in arXiv:1505.05245 and arXiv:2007.11150), r²SCAN put the d states of Zn and Cd 1.6 to 3.2 eV too high.", "Energies are from the valence-band top, and states are counted down to −12 eV, or −17 for Zn 3d and Ga 4s. A shell may have gaps between its marks, so its centre is a mean and needn't be a level. Weight in a distant band can pull a mark far out, and the centre too.", "The shares of the highest filled and the lowest empty state are means over any states that are degenerate with them. Those within 0.3 eV can differ, since a flatter band nearby can outweigh that state.", "The remaining notes are on the crystal's structure and ground state.", "The gap of an oxide of Zn, Cd, In or tetravalent Sn in r²SCAN is often half the real one."], "caution": "Some of these results are doubtful; see the notes after them.", "structure": {"cell": {"a": 3.176, "c": 33.635}, "sites": [["Zn", "3a", 0, 0, 0], ["Zn", "3a", 0, 0, 0.1598], ["Ga", "3a", 0, 0, 0.4133], ["Ga", "3a", 0, 0, 0.5798], ["O", "3a", 0, 0, 0.08], ["O", "3a", 0, 0, 0.2183], ["O", "3a", 0, 0, 0.3538], ["O", "3a", 0, 0, 0.4728], ["O", "3a", 0, 0, 0.9415]], "relaxed_in": "r²SCAN", "starting_structure": "a calculated one from the Alexandria database"}, "values": {"filled_shells": {"Zn 3d": {"electrons_per_atom": 9.9, "centre_eV": -4.25, "lower_mark_eV": -5.5, "upper_mark_eV": -1.9}, "Ga 4s": {"electrons_per_atom": 0.5, "centre_eV": -6.23, "lower_mark_eV": -7.6, "upper_mark_eV": -3.7}, "Ga 4p": {"electrons_per_atom": 0.7, "centre_eV": -4.22, "lower_mark_eV": -6.2, "upper_mark_eV": -2.0}, "O 2p": {"electrons_per_atom": 5.1, "centre_eV": -3.04, "lower_mark_eV": -5.9, "upper_mark_eV": -0.7}}, "shares_within_0.3_eV_of_the_valence_band_top_percent": {"O 2p": 75, "Zn 3d": 23, "the rest": 2}, "shares_within_0.3_eV_of_the_conduction_band_bottom_percent": {"Ga 4s": 34, "O 2p": 6, "Ga 4p": 1, "the rest": 59}, "shares_of_the_highest_filled_state_percent": {"O 2p": 75, "Zn 3d": 24, "the rest": 1}, "shares_of_the_lowest_empty_state_percent": {"Ga 4s": 36, "O 2p": 1, "the rest": 63}}, "ground_state": {"method": "r²SCAN", "program": "our DFT code", "energy_above_hull_meV_per_atom": 89, "magnetic_order": "none"}, "notes_on_the_results": {"notes": ["The rest of the states lies in shells that aren't named, such as most elements' outer s, or in no orbital, as between the atoms. At the conduction-band bottom it is so large that the named shells are a poor description. Most metals' empty p shells aren't projected on, so their neighbours' counts and shares take in part of that weight."]}, "run_times": {"this_property": ["Our DFT code, r²SCAN single point with density of states (9 atoms, 9×9×9 k-mesh, 20×20×20 k-mesh for the density of states): 28 s on 16 vCPUs (AMD EPYC)."]}}